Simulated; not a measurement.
{"material": "Pm-3m LaPd₃(110) on C2/m NbSb₂(001)", "family": "joints between two conductors", "design": {"substrate": "NbSb2", "film": "LaPd3", "fit": 1}, "method": "One abrupt interface between two stoichiometric slabs in vacuum, at 0 K, with the film strained to the substrate. Indices are on the axes of each space group's standard setting. Each crystal was relaxed beforehand in r²SCAN+rVV10 in VASP. The learned potential PET-MAD ranked its faces and endings, and with D3 chose the arrangement, and but for magnetic metals and some other magnets set the film's thinning and inner displacements and each slab's far face, which DFT holds as they are. r²SCAN+rVV10 in our DFT code (PAW, 480 eV, dipole correction) relaxed up to 6 Å on each side of the interface, and the same atoms of each slab alone, for up to three pairs of endings. The values are those of the pair with the highest work of separation less the cost of its two cuts, which is the potential's less what the bare slabs gain in DFT.", "check_against_measurements": {"summary": "The works were compared with published values for 30 pairs. The 6 pairs of solid elements, whose values rest on estimated surface energies, were 0.27 J/m² off (root mean square), but the 24 of a metal on a carbide, nitride or boride, mostly measured as liquid drops and then raised by 28% (the median by which the solid metals' calculated surface energies exceed their liquids' measured surface tensions), were 1.3 J/m² too high on average, and their differences hardly beat predicting none (1.15 against 1.26 J/m²). The work functions of 41 faces, nearly all of elements, were 0.31 eV off, and 0.11 eV too low on average. Works between other compounds, and the distance, are unchecked. About a fifth of the library was added after this comparison: most of its magnets, ordered alloys and semimetals, every crystal of over 24 atoms, and those with Pr, Nd or a noble gas.", "properties": {"work of separation": {"bar": "missed, with an error in a change of 1.18 J/m², against a bar of 0.45 and 1.44 for predicting no change", "least_change_taken_as_resolved": "1.45 J/m²"}, "contact potential": {"bar": "missed, with an error in a change of 0.41 eV, against a bar of 0.30 and 0.82 for predicting no change", "least_change_taken_as_resolved": "0.45 eV"}}}, "warnings": ["Nothing tests how far the two crystals would react in time, or whether this interface could be grown. Other faces, endings or oxygen contents can give very different values."], "caution": "Some of these results are doubtful; see the notes after them.", "substrate": {"formula": "NbSb2", "space_group": "C2/m", "lattice_lengths_A": [10.262, 3.658, 8.371], "face": "(001)", "cells_in_the_ending": 1, "outer_planes_before_relaxing": "Nb, Sb at 0.6 Å, Sb at 2.2 Å, Nb at 2.8 Å", "on_the_relaxed_bare_face": "each element's outermost atom lies at a depth of 0.0 Å for Sb and 0.1 Å for Nb", "bare_work_function_eV": 3.73}, "film": {"formula": "LaPd3", "space_group": "Pm-3m", "lattice_lengths_A": [4.184, 4.184, 4.184], "face": "(110)", "cells_in_the_ending": 1, "outer_planes_before_relaxing": "Pd₂, LaPd at 1.5 Å, Pd₂ at 3.0 Å", "on_the_relaxed_bare_face": "each element's outermost atom lies at a depth of 0.0 Å for Pd and 1.1 Å for La", "note": "The lattice lengths are the unstrained crystal's, and the bare levels the strained film's.", "bare_work_function_eV": 4.22}, "fit": "3 cells of LaPd₃(110) on 4 of NbSb₂(001), with [1-11] along [010], in 75.1 Å² and 96 atoms; the film is strained by +1.0% and +0.1% in the plane and −0.3% along its normal", "values": {"work_of_separation_J_per_m2": 2.81, "shortest_distance_across_A": 2.46, "contact_potential_eV": 0.49}, "standard_errors": {}, "definitions": {"work_of_separation_J_per_m2": "The energy to part the interface into two relaxed slabs, with the film still strained.", "shortest_distance_across_A": "The shortest distance between an atom of the substrate and one of the film.", "contact_potential_eV": "The film's work function less the substrate's, on the bare faces that join."}, "search": ["the learned potential PET-MAD, with D3's dispersion, relaxed 96 placings of 9 pairs of endings, and has a work of separation of 3.05 J/m² for this one", "NbSb₂ ends, before relaxing and in one cell of its face, in Nb, Sb at 0.6 Å, Sb at 2.2 Å, Nb at 2.8 Å", "LaPd₃ ends, before relaxing and in one cell of its face, in Pd₂, LaPd at 1.5 Å, Pd₂ at 3.0 Å"], "other_endings": ["in the same DFT with NbSb₂ ending in Sb, Nb at 2.0 Å, Sb at 2.6 Å, which ranks 0.20 J/m² behind: contact potential −0.49 eV and work of separation 2.59 J/m², with a bare work function of 4.71 eV for NbSb₂ and Pd–Sb nearest across (its joined cell's furthest atom, of Sb, moved 1.83 Å; less sure, for a rearranged joined cell and a rearranged bare slab)", "in the same DFT with LaPd₃ ending in Pd, LaPd at 1.5 Å, Pd₂ at 3.0 Å (the cut goes through a plane of Pd₂, and leaves it partly filled, with Pd), which ranks 0.37 J/m² behind: contact potential −0.03 eV and work of separation 2.42 J/m², with a bare work function of 3.70 eV for LaPd₃ and Pd–Nb nearest across (its joined cell's furthest atom, of Pd, moved 2.13 Å; less sure, for a rearranged joined cell and a rearranged bare slab)"], "bonding": "shortest distance across 2.46 Å (Pd–Nb, the film's atom first); contacts within 1.17 times their covalent radii and 0.7 Å of both atoms' shortest: Pd–Nb 16.0 per nm² at 2.46–3.16 Å, Pd–Sb 9.3 per nm² at 2.58–3.14 Å, La–Sb 1.3 per nm² at 3.52 Å", "structure": {"cell_A": [[-7.316, 0.0, 0.0], [0.0, -10.262, 0.0], [0.0, 0.0, 38.4]], "symbols": "Sb Sb Nb Sb Sb Nb Sb Sb Nb Sb Sb Nb Sb Sb Nb Sb Sb Nb Sb Sb Nb Sb Sb Nb Sb Sb Nb Sb Sb Nb Sb Sb Nb Sb Sb Nb Sb Sb Nb Sb Sb Nb Sb Sb Nb Sb Sb Nb La Pd Pd Pd La Pd Pd Pd La Pd Pd Pd La Pd Pd Pd La Pd Pd Pd La Pd Pd Pd La Pd Pd Pd La Pd Pd Pd La Pd Pd Pd La Pd Pd Pd La Pd Pd Pd La Pd Pd Pd", "substrate_atoms": 48, "positions_from_the_learned_potential_A": [[-3.66, -4.56, 6.93], [-1.83, -2.39, 7.64], [-3.66, -3.4, 9.62], [-3.66, -0.48, 10.17], [-1.83, -2.75, 11.8], [-3.66, -4.96, 12.38], [-3.66, -0.72, 14.36], [-3.66, -3.48, 14.88], [-1.82, -4.39, 16.9], [-1.89, -1.47, 17.33], [-3.65, -3.7, 19.15], [-3.52, -0.66, 19.61], [-1.83, -9.69, 6.93], [-0.0, -7.52, 7.64], [-1.83, -8.53, 9.62], [-1.83, -5.61, 10.17], [-7.32, -7.89, 11.8], [-1.83, -10.09, 12.38], [-1.83, -5.85, 14.36], [-1.83, -8.61, 14.88], [-7.28, -9.52, 16.86], [-7.3, -6.58, 17.42], [-1.83, -8.66, 18.84], [-1.92, -5.94, 19.6], [-0.0, -4.56, 6.93], [-5.49, -2.39, 7.64], [-7.32, -3.4, 9.62], [-7.32, -0.48, 10.17], [-5.49, -2.75, 11.8], [-7.32, -4.96, 12.38], [-7.32, -0.72, 14.36], [-7.32, -3.48, 14.88], [-5.49, -4.35, 16.9], [-5.47, -1.46, 17.48], [-7.31, -3.62, 19.11], [-0.23, -0.73, 19.43], [-5.49, -9.69, 6.93], [-3.66, -7.52, 7.64], [-5.49, -8.53, 9.62], [-5.49, -5.61, 10.17], [-3.66, -7.89, 11.8], [-5.49, -10.09, 12.38], [-5.49, -5.85, 14.36], [-5.49, -8.61, 14.88], [-3.7, -9.52, 16.87], [-3.63, -6.56, 17.29], [-5.47, -8.87, 19.14], [-5.35, -5.98, 19.44], [-1.5, -6.63, 31.47], [-3.94, -4.92, 31.26], [-3.89, -7.51, 30.06], [-6.42, -5.74, 30.06], [-3.94, -4.92, 28.48], [-1.5, -6.63, 28.59], [-6.38, -5.77, 27.04], [-3.93, -7.49, 27.05], [-1.51, -6.63, 25.56], [-3.96, -4.95, 25.56], [-3.96, -7.51, 24.07], [-6.41, -5.8, 24.1], [-4.03, -5.02, 22.6], [-1.6, -6.69, 22.5], [-6.83, -5.45, 21.35], [-3.73, -7.63, 21.07], [-3.94, -10.05, 31.47], [-6.38, -8.34, 31.26], [-6.33, -0.67, 30.06], [-1.54, -9.16, 30.06], [-6.38, -8.34, 28.48], [-3.94, -10.05, 28.59], [-1.5, -9.19, 27.04], [-6.37, -0.65, 27.05], [-3.94, -10.04, 25.58], [-6.36, -8.31, 25.52], [-6.35, -0.57, 24.15], [-1.44, -9.17, 24.14], [-6.36, -8.27, 22.42], [-3.86, -10.02, 22.64], [-1.57, -9.33, 21.34], [-6.01, -0.76, 21.38], [-6.38, -3.2, 31.47], [-1.5, -1.5, 31.26], [-1.46, -4.09, 30.06], [-3.98, -2.32, 30.06], [-1.5, -1.5, 28.48], [-6.38, -3.2, 28.59], [-3.94, -2.35, 27.04], [-1.49, -4.07, 27.05], [-6.38, -3.21, 25.58], [-1.49, -1.49, 25.61], [-1.54, -4.09, 24.15], [-3.92, -2.38, 24.2], [-1.44, -1.48, 22.75], [-6.37, -3.15, 22.69], [-3.95, -2.39, 21.47], [-1.61, -3.9, 21.36]], "relaxed_positions_A": [[-3.66, -4.56, 6.93], [-1.83, -2.39, 7.64], [-3.66, -3.4, 9.62], [-3.66, -0.48, 10.17], [-1.83, -2.75, 11.8], [-3.66, -4.96, 12.38], [-3.66, -0.72, 14.36], [-3.66, -3.48, 14.88], [-1.83, -4.4, 16.9], [-1.89, -1.47, 17.35], [-3.64, -3.68, 19.11], [-3.53, -0.65, 19.64], [-1.83, -9.69, 6.93], [-0.0, -7.52, 7.64], [-1.83, -8.53, 9.62], [-1.83, -5.61, 10.17], [-7.32, -7.89, 11.8], [-1.83, -10.09, 12.38], [-1.83, -5.85, 14.36], [-1.83, -8.61, 14.88], [-7.29, -9.53, 16.88], [-7.3, -6.56, 17.46], [-1.84, -8.68, 18.87], [-1.95, -5.93, 19.64], [-0.0, -4.56, 6.93], [-5.49, -2.39, 7.64], [-7.32, -3.4, 9.62], [-7.32, -0.48, 10.17], [-5.49, -2.75, 11.8], [-7.32, -4.96, 12.38], [-7.32, -0.72, 14.36], [-7.32, -3.48, 14.88], [-5.48, -4.36, 16.9], [-5.46, -1.44, 17.49], [-7.3, -3.62, 19.08], [-0.18, -0.73, 19.45], [-5.49, -9.69, 6.93], [-3.66, -7.52, 7.64], [-5.49, -8.53, 9.62], [-5.49, -5.61, 10.17], [-3.66, -7.89, 11.8], [-5.49, -10.09, 12.38], [-5.49, -5.85, 14.36], [-5.49, -8.61, 14.88], [-3.67, -9.52, 16.87], [-3.63, -6.57, 17.31], [-5.44, -8.86, 19.16], [-5.34, -5.98, 19.49], [-1.51, -6.61, 31.52], [-3.95, -4.9, 31.3], [-3.9, -7.5, 30.11], [-6.43, -5.73, 30.1], [-3.95, -4.9, 28.52], [-1.51, -6.61, 28.63], [-6.39, -5.75, 27.09], [-3.94, -7.47, 27.09], [-1.51, -6.62, 25.61], [-3.96, -4.93, 25.6], [-3.95, -7.49, 24.1], [-6.42, -5.77, 24.13], [-4.02, -4.99, 22.65], [-1.6, -6.66, 22.56], [-6.87, -5.4, 21.36], [-3.74, -7.59, 21.12], [-3.95, -10.03, 31.52], [-6.39, -8.33, 31.3], [-6.34, -0.66, 30.11], [-1.55, -9.15, 30.1], [-6.39, -8.32, 28.52], [-3.95, -10.03, 28.63], [-1.51, -9.17, 27.09], [-6.38, -0.63, 27.09], [-3.94, -10.02, 25.63], [-6.37, -8.29, 25.56], [-6.37, -0.56, 24.21], [-1.46, -9.16, 24.15], [-6.35, -8.24, 22.5], [-3.86, -10.01, 22.65], [-1.56, -9.28, 21.36], [-6.07, -0.75, 21.46], [-6.39, -3.19, 31.52], [-1.51, -1.48, 31.3], [-1.46, -4.08, 30.11], [-3.99, -2.31, 30.1], [-1.51, -1.48, 28.52], [-6.39, -3.19, 28.63], [-3.95, -2.33, 27.09], [-1.5, -4.05, 27.09], [-6.39, -3.2, 25.65], [-1.51, -1.48, 25.66], [-1.54, -4.08, 24.15], [-3.94, -2.36, 24.22], [-1.48, -1.47, 22.81], [-6.4, -3.14, 22.75], [-4.02, -2.39, 21.45], [-1.63, -3.81, 21.31]], "largest_force_eV_per_A": 0.031}, "notes_on_the_results": {"warnings": ["NbSb₂ has few states at its Fermi level, which its faces, strain or doping can therefore move, and it's calculated without spin–orbit coupling."]}, "run_times": ["structure search with the learned potential PET-MAD and D3 (96 atoms): 232 s on 16 vCPUs (AMD EPYC).", "r²SCAN+rVV10 relaxation of a slab in our DFT code, 7 runs (48 to 96 atoms): 69 to 406 s each on 16 vCPUs (Intel Xeon).", "r²SCAN+rVV10 single point of a slab in our DFT code, 3 runs (96 atoms): 251 to 449 s each on 60 vCPUs (AMD EPYC, Intel Xeon).", "r²SCAN+rVV10 single point of a slab in our DFT code, 4 runs (48 atoms): 154 to 330 s each on 16 vCPUs (Intel Xeon)."]}